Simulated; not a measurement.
{"formula": "K2MgPu3O12", "space_group": "P-1", "property": "electric field gradients and quadrupole couplings", "method": {"name": "r²SCAN+U (U = 1 eV on Pu)", "program": "dft", "known_error": "In our tests on 74 crystals, none a known magnet or with a U, 83 quadrupole couplings lay typically 10% from the measured ones, but small ones can be far off, and in four salts with nearly degenerate d orbitals Fe's Mössbauer splittings were mostly 1.6 to 3 times too large."}, "notes": ["The gradients are for atoms at rest. Vzz is the tensor's principal value of largest size. A coupling is the size of eQVzz/h, for the isotope's tabulated quadrupole moment Q (Stone, IAEA, INDC(NDS)-0833, 2021). A site's number counts its element's sites in the structure's order.", "Spin–orbit coupling is left out, which can move the gradients at and beside Pu. In our tests it moved some heavy elements' by next to nothing, and Bi's in Bi₂Se₃ by over half.", "The gradients are those of the magnetic state, whose order, uneven filling of the orbitals or slight distortion can give a site a gradient or an asymmetry that the structure's symmetry forbids. Where it makes a site's atoms differ, the largest is given. An NQR line leaves out the hyperfine field of that order, which would split it.", "The remaining notes are on the crystal's structure and ground state.", "With spin–orbit coupling a gap in r²SCAN+U is usually too narrow, so it needn't be nearer the real one than the gap without.", "r²SCAN+U can choose the wrong magnetic order, or give one to a crystal that really has none.", "With a U, an order of the f orbitals can distort a crystal far more than it really does."], "caution": "Some of these results are doubtful; see the notes after them.", "values": {"sites": {"K": {"Vzz_1e21_V_per_m2": 0.31, "asymmetry": 0.79, "isotope": "39K", "quadrupole_coupling_size_MHz": 0.445, "highest_NQR_line_MHz": 0.244}, "Mg": {"Vzz_1e21_V_per_m2": 0.54, "asymmetry": 0.89, "Vzz_axis": "towards a neighbouring O", "isotope": "25Mg", "quadrupole_coupling_size_MHz": 2.62, "highest_NQR_line_MHz": 0.704}, "Pu1": {"Vzz_1e21_V_per_m2": null}, "Pu2": {"Vzz_1e21_V_per_m2": null}, "Pu3": {"Vzz_1e21_V_per_m2": null}, "O1": {"Vzz_1e21_V_per_m2": 6.25, "asymmetry": 0.36, "isotope": "17O", "quadrupole_coupling_size_MHz": 3.87, "highest_NQR_line_MHz": 1.13}, "O2": {"Vzz_1e21_V_per_m2": 5.15, "asymmetry": 0.42, "isotope": "17O", "quadrupole_coupling_size_MHz": 3.19, "highest_NQR_line_MHz": 0.925}, "O3": {"Vzz_1e21_V_per_m2": 6.1, "asymmetry": 0.12, "isotope": "17O", "quadrupole_coupling_size_MHz": 3.77, "highest_NQR_line_MHz": 1.13}, "O4": {"Vzz_1e21_V_per_m2": 5.92, "asymmetry": 0.62, "isotope": "17O", "quadrupole_coupling_size_MHz": 3.67, "highest_NQR_line_MHz": 1.03}, "O5": {"Vzz_1e21_V_per_m2": 4.6, "asymmetry": 0.94, "isotope": "17O", "quadrupole_coupling_size_MHz": 2.85, "highest_NQR_line_MHz": 0.76}, "O6": {"Vzz_1e21_V_per_m2": 5.23, "asymmetry": 0.39, "isotope": "17O", "quadrupole_coupling_size_MHz": 3.24, "highest_NQR_line_MHz": 0.944}}}, "structure": {"cell": {"a": 7.297, "b": 7.353, "c": 7.366, "alpha": 65.14, "beta": 64.46, "gamma": 64.65}, "sites": [["K", "2i", 0.3194, 0.4999, 0.3295], ["Mg", "1a", 0, 0, 0], ["Pu", "1b", 0, 0, 0.5], ["Pu", "1c", 0, 0.5, 0], ["Pu", "1d", 0.5, 0, 0], ["O", "2i", 0.0475, 0.6879, 0.0695], ["O", "2i", 0.0499, 0.6897, 0.6706], ["O", "2i", 0.0614, 0.0579, 0.6845], ["O", "2i", 0.3054, 0.3503, 0.9348], ["O", "2i", 0.3238, 0.9189, 0.3205], ["O", "2i", 0.3245, 0.9221, 0.9491]], "relaxed_in": "r²SCAN+U (U = 1 eV on Pu)", "starting_structure": "a calculated one from the Alexandria database"}, "ground_state": {"method": "r²SCAN+U", "program": "dft", "energy_above_hull_meV_per_atom": 111, "magnetic_order": "ferrimagnetic", "kind_of_order_is_decided_in_this_method": false}, "notes_on_the_results": {"notes": ["In 10²¹ V/m², Vzz comes out as +92.4 (asymmetry 0.26) at Pu1, +70.3 (asymmetry 0.72) at Pu2 and +93.5 (asymmetry 0.45) at Pu3. That isn't given as a value, since the f shell may be partly filled, and this calculation can't be relied on for which of its orbitals are filled.", "Where the asymmetry is near 1, Vzz's sign and axis say little.", "The remaining notes are on the crystal's structure and ground state.", "The crystal's relaxation began in space group R-3m with 18 atoms in the primitive cell, and didn't keep that symmetry.", "The ground state's moments on plutonium are the spins alone, without the orbital moments that spin–orbit coupling brings. The real moments on plutonium, and their order, may be quite different, or they may vanish.", "The magnetic order is undecided, since the lowest states are too close to rank with confidence.", "The electrons with a U may settle in several states, and this is the lowest that a search found in this cell."]}, "run_times": {"this_property": ["r²SCAN+U single point with electric field gradients (18 atoms, 144 k-points, spin-polarised): 2.0 min on 16 vCPUs (Intel Xeon)."]}}